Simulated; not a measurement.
{"subject": "A step of wet etching: the Ge–Si bond of GeH(SiH₃)₂–SiH₃, attacked in water by peracetic acid, as an oxidant, with 3 further water molecules", "context": "The cluster is a free molecule that stands for one site of SiGe, with no lattice to hold it. The etchant is met in mixtures of HF, H₂O₂ and acetic acid. Clusters and etchants are crossed systematically, so this needn't be a workable etch, and one step's rate isn't a film's etch rate.", "cluster_smiles": "[SiH3][GeH:1]([SiH3])[SiH3:2]", "etchant_smiles": "[OH:3][O:4]C(C)=O", "numbered_atoms": "1 is the centre, 2 leaves it, and 3 or an atom like it attacks, and parts from 4. Protons on N, O, S and halogens are free to move, so the names are of the starting forms.", "total_charge": 0, "method": {"search": "A learned potential (OrbMol-v2), with a correction for the solvent that we fitted to DFT, searched at random for the complexes, intermediates and saddles, with protons passing directly or by way of the other molecules. It kept only paths on which the named etchant breaks the named bond, though a water may bind the centre too, and which leave the cluster's other bonds whole. So an attack by another of the molecules, on another bond or on a capping group may be faster. Most of that search ran on a quicker network that we taught to copy the potential, which then refined the lowest. All structures are closed shells, so no path by way of radicals, or of the solid's own electrons and holes, was searched.", "structures_and_vibrations": "B3LYP-D4 in PySCF, in a C-PCM continuum of water with SMD's radii (but at least 2 Å for metals), then converged the lowest candidates, followed each saddle downhill to both its ends by relaxations in short steps, and gave the vibrations, by differences of its forces. Its basis is def2-SVP on H to F, and def2-TZVP on heavier atoms without the main groups' f functions, with diffuse functions on N, chalcogens and halogens. Every structure, vibration and energy here is from DFT or beyond. ", "energies": "Final energies are single points by PySCF, in the def2-TZVPD basis with density fitting, in SMD's continuum of water at 25 °C, with SMD18's radii for Br and I and at least 2 Å for each metal. Elements past Kr have def2's scalar-relativistic core potentials, and there is no other relativity, no spin–orbit coupling and no counterpoise correction. The second continuum is C-PCM, with 1.2 times the van der Waals radii (1.32 Å for H, and at least 2.4 Å for metals) and no surface tensions. The values in a vacuum are on the same structures. There most ions with two or more negative charges don't bind their last electrons, which only the basis holds in. CCSD(T) is a composite estimate of its basis limit in a vacuum, with ωB97M-V's solvation energy added: Hartree–Fock in quadruple zeta, MP2's correlation extrapolated from triple and quadruple zeta (both by PySCF), and Psi4's DLPNO-CCSD(T) less its local MP2 in triple zeta, with its normal cut-offs, but for a tight one on pairs and looser ones on triples. The bases are jun-cc-pV(n+d)Z for H, B to F and Al to Cl, cc-pwCVnZ for the d block, and aug-cc-pwCVnZ less its highest diffuse shell for the heavier p block, with core potentials from Cu on. The d block's outer cores and the heavier p block's d shells are correlated, and other cores are frozen. On 14 small reactions of ours, the local approximation was 0.014 eV (0.6% of their mean size) from canonical CCSD(T) on average, and at most 0.04 eV (3%), and bound every complex a little too weakly.", "charges_and_bond_orders": "Charges, Wiberg's bond orders (both in intrinsic atomic orbitals) and frontier levels are ωB97M-V's in SMD. Atoms are numbered by their lines in that point's own structure, and angles are in degrees.", "free_energies": "A free energy adds to each method's energy the zero-point and thermal terms of a rigid rotor and harmonic oscillator, with Grimme's free-rotor entropy for soft modes, at 1 mol/L. Each state is the lowest arrangement that was found for it, with no symmetry number or entropy of conformers, so values are for one bond. Changes of conformer and of hydrogen bonds, the moves of protons away from an intermediate's centre or within the reactants' and products' complexes, and a metal's uptake of water are all taken to be fast.", "barriers_and_rates": "The barrier is the largest rise in free energy along the path, from the separate reactants, their complex, or any intermediate that is reached before that rise's top. B3LYP-D4, with estimated thermal terms, judges which minima off the path are so reached. But where such a minimum seemed deep enough to raise the barrier, and its way in lay within about 30 kJ/mol of that top, ωB97M-V at 25 °C settles it for all methods. Every method's barrier is along the path that is lowest by ωB97M-V, which needn't be its own lowest. Rates are Eyring's, with no tunnelling or recrossing. The continuum is that of pure water at 25 °C at every temperature, which is a rough stand-in for a hot or concentrated bath, and its own entropy is counted in the energy. Bringing molecules together costs a gas's entropy here, so a barrier from the separate reactants probably grows too fast with temperature, by roughly 15 kJ/mol in 100 K, and these rates give no reliable activation energy."}, "known_errors": "These calculations missed their check against measurements, in every method. On 31 measured rates of molecules in water, ωB97M-V's barriers are 13 kJ/mol (17%) off on average, which is over a hundredfold in rate. It orders 49 of 53 clearly different pairs of molecules' rates rightly, but its differences are about as far off as the measured ones are large. Against 19 etch rates of Si, Ge and their compounds, each taken as one site's barrier, it's 27 kJ/mol (30%) off, and orders only 16 of 21 clear pairs rightly, so it doesn't predict selectivities. Its 22 activation energies are 30 kJ/mol (51%) too low on average. No molecule tested an oxidation, fluoride's attack on Si, or any bond of Si or Ge but Si–O, and nothing tested HfO₂, ZrO₂, a low-k film or any III–V compound but AlN. For bonds of Ge, ωB97M-V rightly makes SiGe slower than Si in TMAH, but with a barrier 40 kJ/mol (46%) too high. That of Ge in H₂O₂ is 57 (83%) too high, which wrongly makes it slower than Si there, though it really etches far faster. In our oxidations by peroxides, ωB97M-V is on average 14 kJ/mol (about 12% of the barrier) above CCSD(T) at 100 highest saddles whose O–O is over 1.7 Å, by up to 49, but on average level with it at 292 shorter ones. So a barrier with a long O–O is probably too high, and its choice between two mechanisms with unlike O–O lengths is unreliable. The products' complex is the lowest oxidised form that was found, which may lie further steps beyond the last saddle. In our own tests, three new searches in place of the one, with an earlier and less thorough way of following them up, moved 102 barriers by 4 kJ/mol (6%) on average, 13 of them by over 10, and by at most 26. Converging and vibrating the structures again in a triple-zeta basis on every atom moved 21 smaller cases' barriers by 1.2 kJ/mol (1.4%) on average, and by at most 4. The forces leave out the grid's response. Adding it, on a finer grid, moved 34 structures' free energies by 0.3 kJ/mol on average (0.4% of a typical barrier), and by at most 3.", "separate_reactants": {"about": "The zero of every level is the cluster alone at 1 mol/L, and the etchant together with its waters at 1 mol/L, each in the continuum.", "cluster": {"centre": "Ge2", "centre's_charge": -0.13, "centre's_neighbours": [{"atoms": "Ge2–Si4", "group": "SiH₃, which leaves", "length_ang": 2.391, "bond_order": 0.99, "charge": 0.45}, {"atoms": "Ge2–Si1", "group": "SiH₃", "length_ang": 2.391, "bond_order": 0.99, "charge": 0.45, "angle_from_the_leaving_atom": 110}, {"atoms": "Ge2–Si3", "group": "SiH₃", "length_ang": 2.391, "bond_order": 0.99, "charge": 0.45, "angle_from_the_leaving_atom": 110}, {"atoms": "Ge2–H8", "group": "H", "length_ang": 1.547, "bond_order": 0.97, "charge": -0.05, "angle_from_the_leaving_atom": 108}], "highest_filled_eV": -9.609, "lowest_empty_eV": 1.008}, "etchant_with_its_waters": {"molecules": "C₂H₄O₃ + 3 H₂O", "highest_filled_eV": -11.032}}, "mechanism": "oxidation in one step", "lowest_path_found": [{"point": "the reactants' complex", "molecules": "C₂H₄O₃ + GeSi₃H₁₀ + 3 H₂O", "free_energy_at_25_C_kJ_per_mol": {"ωB97M-V": 21.4, "PBE0-D3(BJ)": 22.2, "r²SCAN-D4": 24.8, "LC-ωPBE-D3(BJ)": 18.6, "ωB97M-V in C-PCM": 33.4}, "energy_without_thermal_terms_by_ωB97M-V_kJ_per_mol": -31.8, "centre": "Ge2", "centre's_charge": -0.13, "centre's_neighbours": [{"atoms": "Ge2–Si4", "group": "SiH₃, which leaves", "length_ang": 2.39, "bond_order": 0.99, "charge": 0.44}, {"atoms": "Ge2–Si1", "group": "SiH₃", "length_ang": 2.39, "bond_order": 0.99, "charge": 0.45, "angle_from_the_leaving_atom": 110}, {"atoms": "Ge2–Si3", "group": "SiH₃", "length_ang": 2.39, "bond_order": 0.99, "charge": 0.45, "angle_from_the_leaving_atom": 110}, {"atoms": "Ge2–H16", "group": "H", "length_ang": 1.538, "bond_order": 0.96, "charge": -0.06, "angle_from_the_leaving_atom": 110}]}, {"point": "saddle 1", "what": "Between the two ends of its descents, Ge2–O5 forms, Si4–O5 forms, Ge2–Si4 breaks, O5–O6 breaks, H23 moves from O5 to O10, H28 moves from O10 to O11, H30 moves from O11 to O12 and H32 moves from O12 to O9.", "unstable_mode_per_cm": "454i", "that_mode_mostly_changes": ["O5–O6", "Ge2–O5", "Si4–O5"], "free_energy_at_25_C_kJ_per_mol": {"ωB97M-V": 107.1, "PBE0-D3(BJ)": 92.9, "r²SCAN-D4": 66.7, "LC-ωPBE-D3(BJ)": 123.0, "ωB97M-V in C-PCM": 121.5}, "energy_without_thermal_terms_by_ωB97M-V_kJ_per_mol": 56.0, "centre": "Ge2", "centre's_charge": -0.16, "centre's_neighbours": [{"atoms": "Ge2–Si4", "group": "SiH₃(O), which leaves", "length_ang": 2.497, "bond_order": 0.73, "charge": 0.67}, {"atoms": "Ge2–Si1", "group": "SiH₃", "length_ang": 2.394, "bond_order": 0.99, "charge": 0.43, "angle_from_the_leaving_atom": 106}, {"atoms": "Ge2–Si3", "group": "SiH₃", "length_ang": 2.394, "bond_order": 0.99, "charge": 0.42, "angle_from_the_leaving_atom": 105}, {"atoms": "Ge2–O5", "group": "O(O)(Si)", "length_ang": 2.672, "bond_order": 0.14, "charge": -0.54, "hydrogen_bonds_accepted": 1, "angle_from_the_leaving_atom": 41}, {"atoms": "Ge2–H16", "group": "H", "length_ang": 1.552, "bond_order": 0.94, "charge": -0.08, "angle_from_the_leaving_atom": 125}], "other_changing_bonds": [{"atoms": "Si4–O5", "length_ang": 1.831, "bond_order": 0.42}, {"atoms": "O5–O6", "length_ang": 1.595, "bond_order": 0.79}, {"atoms": "O10–H28", "length_ang": 1.439, "bond_order": 0.24}, {"atoms": "O11–H28", "length_ang": 1.062, "bond_order": 0.59}, {"atoms": "O11–H30", "length_ang": 1.059, "bond_order": 0.59}, {"atoms": "O12–H30", "length_ang": 1.446, "bond_order": 0.24}], "other_imaginary_modes_counted_as_real_per_cm": ["16i", "7i"]}, {"point": "the products' complex", "molecules": "GeSi₃H₁₀O + C₂H₄O₂ + 3 H₂O", "free_energy_at_25_C_kJ_per_mol": {"ωB97M-V": -393.4, "PBE0-D3(BJ)": -372.9, "r²SCAN-D4": -376.5, "LC-ωPBE-D3(BJ)": -389.0, "ωB97M-V in C-PCM": -382.1}, "energy_without_thermal_terms_by_ωB97M-V_kJ_per_mol": -456.1, "centre": "Ge2", "centre's_charge": 0.46, "centre's_neighbours": [{"atoms": "Ge2–Si4", "group": "SiH₃(O), which leaves", "length_ang": 3.173, "bond_order": 0, "charge": 1.0}, {"atoms": "Ge2–Si1", "group": "SiH₃", "length_ang": 2.399, "bond_order": 0.97, "charge": 0.45}, {"atoms": "Ge2–Si3", "group": "SiH₃", "length_ang": 2.4, "bond_order": 0.97, "charge": 0.43}, {"atoms": "Ge2–O5", "group": "O(Si)", "length_ang": 1.853, "bond_order": 0.67, "charge": -0.95, "hydrogen_bonds_accepted": 1}, {"atoms": "Ge2–H16", "group": "H", "length_ang": 1.545, "bond_order": 0.94, "charge": -0.07}]}], "barrier": {"at_25_C_kJ_per_mol": {"ωB97M-V": 107.1, "PBE0-D3(BJ)": 92.9, "r²SCAN-D4": 66.7, "LC-ωPBE-D3(BJ)": 123.0, "ωB97M-V in C-PCM": 121.5}, "range_over_the_methods_kJ_per_mol": 56.3, "that_range_as_percent_of_ωB97M-V's_barrier": 53, "by_ωB97M-V_it_runs": "from the separate reactants to saddle 1", "its_parts_by_ωB97M-V_kJ_per_mol": {"energy_in_a_vacuum": 102.4, "the_continuum": -46.4, "zero_point_energy": -0.8, "thermal_enthalpy": -0.8, "minus_T_times_entropy": 52.7}, "the_same_rise_by_the_structures'_B3LYP-D4_kJ_per_mol": 100.4}, "rates": [{"celsius": 25, "barrier_by_ωB97M-V_kJ_per_mol": 107.1, "log10_of_the_rate_per_second_with_1_mol_per_L_of_etchant": {"ωB97M-V": -6.0, "PBE0-D3(BJ)": -3.5, "r²SCAN-D4": 1.1, "LC-ωPBE-D3(BJ)": -8.8, "ωB97M-V in C-PCM": -8.5}, "log10_of_the_dilute_rate_constant_from_the_separate_reactants_by_ωB97M-V_L_per_mol_s": -6.0}, {"celsius": 80, "barrier_by_ωB97M-V_kJ_per_mol": 117.4, "log10_of_the_rate_per_second_with_1_mol_per_L_of_etchant": {"ωB97M-V": -4.5, "PBE0-D3(BJ)": -2.4, "r²SCAN-D4": 1.5, "LC-ωPBE-D3(BJ)": -6.8, "ωB97M-V in C-PCM": -6.6}}], "another_path": {"mechanism": "oxidation in several steps", "points": ["the reactants' complex", {"point": "held point 1", "what": "No clearly lower saddle was found for this part, in which Si4–O5 forms. So B3LYP-D4 held that bond at a series of lengths, and relaxed each structure from its neighbour, starting from an arrangement that the learned potential had searched for. All of that scan lies under a minimum with the bond whole, in another arrangement, so this is that minimum, with the bond held. Any barrier between the two arrangements isn't counted.", "scan's_lengths_ang": [2.09, 2.21, 2.37, 2.53], "scan's_B3LYP-D4_energies_above_a_minimum_with_the_bond_whole_kJ_per_mol": [-5.2, -7.2, -9.2, -11.0], "free_energy_at_25_C_kJ_per_mol": {"ωB97M-V": 89.2, "PBE0-D3(BJ)": 83.0, "r²SCAN-D4": 75.3, "LC-ωPBE-D3(BJ)": 90.6, "ωB97M-V in C-PCM": 102.5}, "energy_without_thermal_terms_by_ωB97M-V_kJ_per_mol": 35.5, "centre": "Ge2", "centre's_charge": -0.15, "centre's_neighbours": [{"atoms": "Ge2–Si4", "group": "SiH₃(O), which leaves", "length_ang": 2.411, "bond_order": 0.92, "charge": 0.55}, {"atoms": "Ge2–Si1", "group": "SiH₃", "length_ang": 2.391, "bond_order": 0.99, "charge": 0.43, "angle_from_the_leaving_atom": 109}, {"atoms": "Ge2–Si3", "group": "SiH₃", "length_ang": 2.392, "bond_order": 1.0, "charge": 0.43, "angle_from_the_leaving_atom": 109}, {"atoms": "Ge2–H16", "group": "H", "length_ang": 1.548, "bond_order": 0.95, "charge": -0.07, "angle_from_the_leaving_atom": 117}], "other_changing_bonds": [{"atoms": "Si4–O5", "length_ang": 2.087, "bond_order": 0.25}], "other_imaginary_modes_counted_as_real_per_cm": ["46i", "21i"]}, {"point": "intermediate 1", "what": "an intermediate with the bond whole", "molecules": "GeSi₃C₂H₁₃O₃⁻ + H₃O⁺ + 2 H₂O", "free_energy_at_25_C_kJ_per_mol": {"ωB97M-V": 88.4, "PBE0-D3(BJ)": 82.2, "r²SCAN-D4": 74.5, "LC-ωPBE-D3(BJ)": 89.8, "ωB97M-V in C-PCM": 101.7}, "energy_without_thermal_terms_by_ωB97M-V_kJ_per_mol": 35.5, "centre": "Ge2", "centre's_charge": -0.15, "centre's_neighbours": [{"atoms": "Ge2–Si4", "group": "SiH₃(O), which leaves", "length_ang": 2.411, "bond_order": 0.92, "charge": 0.55}, {"atoms": "Ge2–Si1", "group": "SiH₃", "length_ang": 2.391, "bond_order": 0.99, "charge": 0.43, "angle_from_the_leaving_atom": 109}, {"atoms": "Ge2–Si3", "group": "SiH₃", "length_ang": 2.392, "bond_order": 1.0, "charge": 0.43, "angle_from_the_leaving_atom": 109}, {"atoms": "Ge2–H16", "group": "H", "length_ang": 1.548, "bond_order": 0.95, "charge": -0.07, "angle_from_the_leaving_atom": 117}], "imaginary_modes_counted_as_real_per_cm": ["47i", "21i"]}, {"point": "saddle 2", "what": "Between the two ends of its descents, Ge2–O5 forms, Ge2–Si4 breaks, O5–O6 breaks, H30 moves from O11 to O12 and H32 moves from O12 to O9.", "unstable_mode_per_cm": "458i", "that_mode_mostly_changes": ["O5–O6", "Ge2–O5", "Si4–O5"], "free_energy_at_25_C_kJ_per_mol": {"ωB97M-V": 107.8, "PBE0-D3(BJ)": 93.5, "r²SCAN-D4": 67.1, "LC-ωPBE-D3(BJ)": 123.6, "ωB97M-V in C-PCM": 122.1}, "energy_without_thermal_terms_by_ωB97M-V_kJ_per_mol": 56.1, "centre": "Ge2", "centre's_charge": -0.16, "centre's_neighbours": [{"atoms": "Ge2–Si4", "group": "SiH₃(O), which leaves", "length_ang": 2.498, "bond_order": 0.73, "charge": 0.67}, {"atoms": "Ge2–Si1", "group": "SiH₃", "length_ang": 2.394, "bond_order": 0.99, "charge": 0.43, "angle_from_the_leaving_atom": 106}, {"atoms": "Ge2–Si3", "group": "SiH₃", "length_ang": 2.394, "bond_order": 0.99, "charge": 0.42, "angle_from_the_leaving_atom": 105}, {"atoms": "Ge2–O5", "group": "O(O)(Si)", "length_ang": 2.673, "bond_order": 0.14, "charge": -0.54, "hydrogen_bonds_accepted": 1, "angle_from_the_leaving_atom": 41}, {"atoms": "Ge2–H16", "group": "H", "length_ang": 1.551, "bond_order": 0.94, "charge": -0.08, "angle_from_the_leaving_atom": 125}], "other_changing_bonds": [{"atoms": "Si4–O5", "length_ang": 1.831, "bond_order": 0.42}, {"atoms": "O5–O6", "length_ang": 1.596, "bond_order": 0.79}, {"atoms": "O11–H30", "length_ang": 1.06, "bond_order": 0.59}, {"atoms": "O12–H30", "length_ang": 1.445, "bond_order": 0.24}], "other_imaginary_modes_counted_as_real_per_cm": ["8i"]}, "the products' complex"], "barrier_at_25_C_kJ_per_mol": {"ωB97M-V": 107.8, "PBE0-D3(BJ)": 93.5, "r²SCAN-D4": 75.3, "LC-ωPBE-D3(BJ)": 123.6, "ωB97M-V in C-PCM": 122.1}}, "net_reaction": {"about": "That bond's reaction with the neutral reagent, between separate molecules in the continuum with no explicit water, each at 1 mol/L but for water, which is pure. The path's own products may differ from these, as by taking up water. Against eight measured equilibria, ωB97M-V's net reactions are 28 kJ/mol (109%) too favourable for the four in which HF replaces a borate's OH, and 6 (47%) off on average for the rest.", "smiles": "CC(=O)OO + [SiH3][GeH]([SiH3])[SiH3] >> CC(=O)O + [SiH3][O][GeH]([SiH3])[SiH3]", "free_energy_at_25_C_kJ_per_mol": {"ωB97M-V": -414.0, "PBE0-D3(BJ)": -390.5, "r²SCAN-D4": -394.1, "LC-ωPBE-D3(BJ)": -408.0, "CCSD(T)": -416.3, "ωB97M-V in C-PCM": -410.8}, "energy_without_thermal_terms_by_ωB97M-V_kJ_per_mol": -417.8}, "other_saddles_or_held_points": {"about": "These are the structures' own B3LYP-D4 energies, with no thermal terms, above the reactants' complex. None is on the paths above.", "list": [{"between": ["intermediate 1", "an intermediate with the bond broken and nothing in its place"], "is_a_saddle": false, "energy_kJ_per_mol": 93.6, "changing_bonds_ang": ["Ge–Si 4.02"]}]}, "starts_in_the_search": 7446, "series": ["Ge–SiH₃, with H or SiH₃ on the centre, in which what changes is the number of SiH₃ groups on the centre", "GeH–SiH₃, with SiH₃ or GeH₃ on the centre, in which what changes is the number of GeH₃ groups on the centre", "MH with three M′H₃ groups, one of which leaves, in which what changes is the elements M and M′", "GeH(SiH₃)₂–SiH₃ with each etchant"], "structures_ang": {"the separate cluster": ["Si 1.517 1.681 0.146", "Ge -0.335 0.299 -0.470", "Si 0.434 -1.801 -1.315", "Si -1.781 -0.033 1.405", "H 1.044 3.000 0.644", "H 2.298 1.022 1.225", "H 2.415 1.908 -1.017", "H -1.134 1.016 -1.584", "H 1.203 -2.516 -0.263", "H -0.711 -2.656 -1.726", "H 1.320 -1.600 -2.492", "H -2.950 -0.870 1.029", "H -2.279 1.270 1.921", "H -1.041 -0.719 2.496"], "the reactants' complex": ["Si -3.322 0.199 0.472", "Ge -1.115 0.991 0.010", "Si -1.119 2.458 -1.876", "Si -0.229 2.118 1.923", "O 3.096 -0.514 1.341", "O 1.815 -0.768 1.921", "C 1.191 -1.847 1.399", "C -0.093 -2.118 2.119", "O 1.646 -2.495 0.478", "O 2.668 0.931 -0.780", "O 0.258 -2.657 -1.980", "O 1.402 -0.301 -2.836", "H -3.323 -0.676 1.673", "H -4.237 1.343 0.724", "H -3.853 -0.581 -0.678", "H -0.234 -0.224 -0.330", "H -1.604 1.756 -3.093", "H -2.014 3.617 -1.615", "H 0.250 2.975 -2.141", "H -0.993 3.374 2.144", "H 1.199 2.473 1.715", "H -0.345 1.282 3.144", "H 2.155 1.733 -0.596", "H -0.870 -2.349 1.378", "H 0.059 -3.008 2.752", "H -0.400 -1.274 2.747", "H 0.975 -1.150 -2.564", "H 2.875 0.052 0.523", "H -0.693 -2.546 -1.830", "H 0.646 -2.723 -1.084", "H 2.186 0.473 -1.519", "H 2.024 -0.544 -3.539"], "saddle 1": ["Si -3.505 -1.724 -0.422", "Ge -1.517 -0.597 -1.136", "Si -1.471 -0.516 -3.528", "Si 0.372 -2.102 -0.503", "O 0.777 -0.473 0.228", "O 2.171 -0.465 1.003", "C 2.056 -0.124 2.269", "C 3.369 -0.229 3.003", "O 1.013 0.227 2.814", "O 1.433 1.688 -1.228", "O 0.419 3.363 0.321", "O -0.889 1.907 1.883", "H -4.733 -1.090 -0.976", "H -3.491 -3.145 -0.859", "H -3.618 -1.703 1.062", "H -1.670 0.878 -0.679", "H -1.204 -1.865 -4.096", "H -0.382 0.394 -3.983", "H -2.747 -0.021 -4.115", "H -0.409 -3.191 -1.260", "H 0.469 -2.823 0.803", "H 1.627 -2.190 -1.311", "H 1.184 0.837 -0.774", "H 4.215 -0.374 2.321", "H 3.510 0.679 3.605", "H 3.304 -1.090 3.688", "H 0.991 1.660 -2.092", "H 0.842 2.696 -0.388", "H -0.181 3.969 -0.148", "H -0.160 2.776 0.986", "H -1.536 1.430 1.337", "H -0.241 1.216 2.176"], "the products' complex": ["Si 1.015 -1.590 2.219", "Ge 1.060 -1.902 -0.160", "Si 0.128 -3.983 -0.909", "Si -0.034 0.059 -2.401", "O -0.062 -0.625 -0.899", "O 0.390 1.621 1.522", "C 1.031 2.148 0.501", "C 2.510 1.892 0.510", "O 0.471 2.774 -0.400", "O -2.545 -0.771 0.296", "O -2.189 3.391 -0.715", "O -2.197 1.688 1.460", "H 1.309 -2.918 2.819", "H 2.039 -0.622 2.673", "H -0.340 -1.161 2.640", "H 2.439 -1.613 -0.794", "H -1.236 -4.133 -0.341", "H 0.977 -5.112 -0.450", "H 0.044 -3.997 -2.391", "H -0.204 -0.985 -3.446", "H -1.160 1.018 -2.484", "H 1.254 0.752 -2.644", "H -1.660 -0.766 -0.138", "H 3.029 2.620 -0.126", "H 2.680 0.882 0.101", "H 2.908 1.910 1.533", "H -2.407 0.790 1.100", "H -2.509 -1.507 0.925", "H -1.225 3.187 -0.656", "H -2.487 2.942 -1.520", "H -0.630 1.705 1.458", "H -2.396 2.304 0.716"], "held point 1": ["Si -3.701 -1.794 -0.736", "Ge -1.603 -0.702 -1.087", "Si -1.311 -0.389 -3.440", "Si 0.163 -2.125 -0.270", "O 0.946 -0.299 0.370", "O 2.223 -0.513 1.006", "C 2.295 -0.040 2.250", "C 3.635 -0.315 2.868", "O 1.386 0.552 2.815", "O 1.402 1.766 -1.129", "O 0.009 3.365 0.113", "O -0.832 1.894 1.992", "H -4.842 -0.961 -1.205", "H -3.746 -3.083 -1.476", "H -3.919 -2.091 0.707", "H -1.712 0.716 -0.476", "H -1.087 -1.695 -4.115", "H -0.120 0.468 -3.699", "H -2.486 0.261 -4.082", "H -0.517 -3.405 -0.787", "H 0.237 -2.512 1.166", "H 1.424 -2.259 -1.051", "H 1.231 0.908 -0.609", "H 4.286 -0.896 2.204", "H 4.110 0.648 3.109", "H 3.477 -0.860 3.812", "H 1.093 1.603 -2.034", "H 0.612 2.687 -0.498", "H -0.744 3.672 -0.422", "H -0.375 2.786 0.895", "H -1.480 1.290 1.593", "H -0.055 1.322 2.218"], "intermediate 1": ["Si -3.701 -1.794 -0.736", "Ge -1.603 -0.702 -1.087", "Si -1.311 -0.389 -3.440", "Si 0.163 -2.125 -0.270", "O 0.946 -0.299 0.370", "O 2.223 -0.513 1.006", "C 2.295 -0.040 2.250", "C 3.635 -0.315 2.868", "O 1.386 0.552 2.815", "O 1.402 1.766 -1.129", "O 0.009 3.365 0.113", "O -0.832 1.894 1.992", "H -4.842 -0.961 -1.205", "H -3.746 -3.083 -1.476", "H -3.919 -2.091 0.707", "H -1.712 0.716 -0.476", "H -1.087 -1.695 -4.115", "H -0.120 0.468 -3.699", "H -2.486 0.261 -4.082", "H -0.517 -3.405 -0.787", "H 0.237 -2.512 1.166", "H 1.424 -2.259 -1.051", "H 1.231 0.908 -0.609", "H 4.286 -0.896 2.204", "H 4.110 0.648 3.109", "H 3.477 -0.860 3.812", "H 1.093 1.603 -2.034", "H 0.612 2.687 -0.498", "H -0.744 3.672 -0.422", "H -0.375 2.786 0.895", "H -1.480 1.290 1.593", "H -0.055 1.322 2.218"], "saddle 2": ["Si -3.504 -1.692 -0.434", "Ge -1.505 -0.580 -1.139", "Si -1.453 -0.498 -3.531", "Si 0.368 -2.108 -0.510", "O 0.788 -0.487 0.229", "O 2.184 -0.496 1.004", "C 2.076 -0.145 2.268", "C 3.394 -0.231 2.995", "O 1.036 0.215 2.815", "O 1.450 1.691 -1.196", "O 0.329 3.350 0.293", "O -0.888 1.891 1.925", "H -4.726 -1.041 -0.982", "H -3.504 -3.110 -0.883", "H -3.617 -1.683 1.051", "H -1.642 0.894 -0.677", "H -1.201 -1.849 -4.099", "H -0.354 0.400 -3.983", "H -2.723 0.013 -4.119", "H -0.424 -3.186 -1.272", "H 0.458 -2.837 0.792", "H 1.622 -2.204 -1.318", "H 1.203 0.832 -0.752", "H 4.206 -0.581 2.347", "H 3.633 0.766 3.394", "H 3.272 -0.919 3.846", "H 1.045 1.653 -2.078", "H 0.797 2.683 -0.389", "H -0.311 3.892 -0.201", "H -0.211 2.755 0.984", "H -1.567 1.410 1.425", "H -0.230 1.202 2.197"]}, "run_times": ["search by a learned potential (OrbMol-v2) plus a model of solvation (32 atoms): 760 s on 32 vCPUs (Intel Xeon).", "convergence of saddles, with the descents to their ends, by B3LYP-D4 in C-PCM water, in PySCF, 8 runs (32 atoms): 605 to 3,872 s each on 16 vCPUs (AMD EPYC, Intel Xeon).", "relaxation of the lowest candidates by B3LYP-D4 in C-PCM water, in PySCF, 3 runs (32 atoms): 401 to 825 s each on 16 vCPUs (AMD EPYC).", "vibrations by B3LYP-D4 in C-PCM water, in PySCF, 6 runs (32 atoms): 757 to 1,473 s each on 32 vCPUs (AMD EPYC, Intel Xeon).", "def2-TZVPD single points in PySCF, in four functionals in SMD water, and in ωB97M-V also in C-PCM and a vacuum, 8 runs (32 atoms): 681 to 1,284 s each on 8 vCPUs (AMD EPYC, Intel Xeon).", "search by a learned potential (OrbMol-v2) plus a model of solvation, 6 runs (14 to 32 atoms): 23 to 981 s each on 16 vCPUs (AMD EPYC, Intel Xeon).", "relaxed scan of a bond by B3LYP-D4 in C-PCM water, in PySCF, 2 runs (32 atoms): 397 to 2,272 s each on 16 vCPUs (AMD EPYC, Intel Xeon).", "relaxation of the lowest candidates by B3LYP-D4 in C-PCM water, in PySCF, 5 runs (8 to 18 atoms): 24 to 246 s each on 4 vCPUs (AMD EPYC, Intel Xeon).", "vibrations by B3LYP-D4 in C-PCM water, in PySCF, 3 runs (14 to 18 atoms): 105 to 214 s each on 16 vCPUs (AMD EPYC).", "search by a learned potential (OrbMol-v2) plus a model of solvation, 2 runs (8 to 9 atoms): 22 to 279 s each on 4 vCPUs (AMD EPYC).", "vibrations by B3LYP-D4 in C-PCM water, in PySCF, 2 runs (8 to 9 atoms): 50 to 58 s each on 4 vCPUs (AMD EPYC).", "def2-TZVPD single points in PySCF, in four functionals in SMD water, and in ωB97M-V also in C-PCM and a vacuum, 5 runs (8 to 18 atoms): 44 to 325 s each on 4 vCPUs (AMD EPYC, Intel Xeon)."]}